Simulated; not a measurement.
{"formula": "Y3Zn2Ga7", "space_group": "Cmmm", "property": "orbital make-up of the electronic states", "method": {"name": "r²SCAN, with Löwdin's projections of the states", "program": "our DFT code", "known_error": "In our tests on 61 crystals, our DFT code and VASP agreed within 0.05 eV on a centre and 1 point on a share nine times in ten, but another choice of orbitals often changes a share by 10 to 60% of itself, and typically moves a centre by 0.1 eV, or by 0.3 for an early metal's d and 0.7 for a metal's p."}, "notes": ["Our DFT code projects the states on free atoms' orbitals, made orthogonal by Löwdin's method, and our own script averages over energy, so counts and shares are approximate.", "A shell's centre is the mean energy of the middle 80% of its filled states, over all its element's atoms, and its marks are the means around their 10% and 90% points. Its count includes its share of the bonds, so a formally empty shell has one too.", "In our tests against measurement (in arXiv:1505.05245 and arXiv:2007.11150), r²SCAN put the d states of Zn and Cd 1.6 to 3.2 eV too high.", "Energies are from the Fermi level, and states are counted down to −17 eV. A shell may have gaps between its marks, so its centre is a mean and needn't be a level. Weight in a distant band can pull a mark far out, and the centre too.", "Densities of states are of both spins, and are converged to about 5%, except beside narrow peaks and in dips. Those at the Fermi level are averaged over about 0.1 eV, so beside a steep edge they take in its tail.", "The rest of the states lies in shells that aren't named, such as most elements' outer s, or in no orbital, as between the atoms. Most metals' empty p shells aren't projected on, so their neighbours' counts and shares take in part of that weight.", "The d shell of Y is wide enough to take in part of the neighbours' states, so its weight in the filled states and at the Fermi level can be too high."], "values": {"filled_shells": {"Y 4d": {"electrons_per_atom": 2.2, "centre_eV": -2.33, "lower_mark_eV": -6.9, "upper_mark_eV": -0.3}, "Zn 3d": {"electrons_per_atom": 9.9, "centre_eV": -7.92, "lower_mark_eV": -8.2, "upper_mark_eV": -7.5}, "Ga 4s": {"electrons_per_atom": 1.1, "centre_eV": -6.53, "lower_mark_eV": -9.5, "upper_mark_eV": -2.4}, "Ga 4p": {"electrons_per_atom": 2.3, "centre_eV": -3.13, "lower_mark_eV": -7.8, "upper_mark_eV": -0.8}}, "states_at_the_fermi_level_per_eV_per_atom": 0.37, "mean_states_per_eV_per_atom_in_ranges_from_the_fermi_level": {"−1.5 to 0 eV": 0.45, "−0.3 to 0 eV": 0.38, "0 to 0.3 eV": 0.34, "0 to 1.5 eV": 0.28}, "shares_at_the_fermi_level_percent": {"Y 4d": 48, "Ga 4p": 38, "Ga 4s": 7, "Zn 3d": 1, "the rest": 5}, "states_at_the_fermi_level_per_eV_per_atom_of_its_element": {"Y 4d": 0.72, "Zn 3d": 0.022, "Ga 4s": 0.048, "Ga 4p": 0.24}}, "structure": {"cell": {"a": 4.165, "b": 26.578, "c": 4.153}, "sites": [["Y", "2a", 0, 0, 0], ["Y", "4j", 0, 0.3156, 0.5], ["Zn", "4i", 0, 0.1365, 0], ["Ga", "2c", 0.5, 0, 0.5], ["Ga", "4i", 0, 0.2267, 0], ["Ga", "4i", 0, 0.4162, 0], ["Ga", "4j", 0, 0.0832, 0.5]], "relaxed_in": "r²SCAN", "starting_structure": "a calculated one from the Alexandria database"}, "ground_state": {"method": "r²SCAN", "program": "our DFT code", "energy_above_hull_meV_per_atom": 63, "magnetic_order": "none"}, "notes_on_the_results": {"notes": ["Within 1.5 eV of the Fermi level the density of states, per eV and atom and averaged over about 0.1 eV, is highest (0.56) at −1.35 eV. Within 1.5 eV of the Fermi level it is lowest (0.19) at +1.20 eV."]}, "run_times": {"this_property": ["Our DFT code, r²SCAN single point with density of states (12 atoms, 9×9×9 k-mesh, 16×16×16 k-mesh for the density of states): 69 s on 16 vCPUs (AMD EPYC)."]}}